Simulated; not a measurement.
{"what": "The passage of one Au atom through monolayer 1H-WS₂ with two neighbouring S vacancies in the upper face.", "series": ["Metals through monolayer 1H-WS₂ with two neighbouring S vacancies in the upper face (the metal changes)", "Au through openings in monolayer 1H-WS₂ (the opening changes)"], "method": "Plane-wave PAW DFT in our DFT code, with a smooth cutoff about 420 eV, Gaussian smearing of 0.01 eV, a dipole correction and a search for lower electronic states at each minimum and top. Structures, and every value that names no other method, are from r²SCAN+rVV10 on Γ alone, at its own lattice constant. The values of HSE06+rVV10, rev-vdW-DF2, RPBE are single points at those structures, and not their own minima or saddles. HSE06's rVV10 has our DFT code's own fitted damping. RPBE has no dispersion. Each value under energies includes the change that r²SCAN+rVV10 gave on a Γ-centred 3×3 k-mesh. The periodic cell is neutral, with one guest, and the sheet free-standing, with no substrate, metal film or field. Energies are static, with no zero-point or thermal terms, and with collinear spin and no spin–orbit coupling.", "search": "The learned potential PET-MAD-S 1.6 proposed the structures: it dropped the atom on up to ten spots of each face (or of one, where they're alike) and put it at 16 random places in the sheet, all within 2.3 Å of the defect's middle, and relaxed 14 ways through, of which 2 had their minima relaxed in DFT. The minima and tops given here were then relaxed in r²SCAN+rVV10, with every atom free and the cell fixed, the tops by a climbing elastic band. The atom was also dropped into the widest channel in r²SCAN+rVV10 itself. The path is the lowest over all those hops, which may be joined through copies by symmetry. Hops that looked far lower than the highest weren't climbed. No path was tried on which the atom stays behind in place of one of the sheet's, so a lower route may exist.", "lab_check": "The barriers are unchecked, as we found no measured one for a metal's passage through a known opening. Against related measurements, mostly on supported sheets or bulk crystals, r²SCAN+rVV10 missed two of our marks. Taking a top under the free atom's energy plus 0.3 eV as passable, it gave 4 of 5 reported outcomes (3 of them inferred with DFT's help), but not the only one that was blocked, Au at bilayer silica. For K on graphene it gave a binding 46% (0.46 eV) stronger, and a height just over 7% lower, than those on graphite, against marks of 25% and 7%. It met our marks on 6 bond lengths in graphene's holes (1.2% off on average; 4 are EXAFS fits of N-doped carbon powders) and on adatoms' sites and magnetism (5 of 6 right, but not Co's site).", "known_errors": "The search can miss a lower path or minimum. A second one, with other random starts and twice the effort, moved 5 of 58 random cases' barriers by over 0.1 eV: one down by 0.4 eV (53%), and four up by 8 to 14%. Another learned potential led DFT to a barrier over 0.1 eV lower in 2 of 27 (by 4 to 5%), and to such a deeper minimum in 1 of 28 (by 7% of its binding). Cells about twice as large moved 10 barriers by 0.05 eV on average (1.5% of their mean, but 45% of the smallest), and their binding energies by up to 7%, though the cases that depend most on the k-mesh weren't among them. In 4 cases VASP, on the same structures, differed by up to 0.02 eV in the barrier (at most 8%) and up to 0.13 eV in the binding energy (29% of that one).", "definitions": "A minimum counts if the guest has pulled none of the sheet's atoms from its place and lies within 3.1 Å of the defect's axis, or else only where no other was found. A landing is the lowest such one that an atom dropped from that side relaxed into, which can lie within the sheet, or at which the proposed paths stopped at over 2.1 Å from the middle on that side, if the way from there has the same top. A barrier is the path's top over that landing, so it leaves out the energy to get away again afterwards. The binding energy is the free atom's and the empty sheet's, less that of the deepest minimum that counts, which needn't lie on the path. A height is over the sheet's middle plane, as that lies about the atom. The solid metal is fcc Au.", "empty_sheet": {"cell": "W27S52", "unstrained_lattice_constant_A": 3.17, "faces_are_alike": false, "widest_straight_channel_radius_to_the_nuclei_A": 1.66, "cell_moment_muB": {"r²SCAN+rVV10": 0.0, "HSE06+rVV10": 0.0, "rev-vdW-DF2": 0.0, "RPBE": 0.0}, "highest_filled_and_lowest_empty_level_from_the_upper_vacuum_eV": {"r²SCAN+rVV10": [-5.89, -4.6], "HSE06+rVV10": [-6.15, -4.44]}, "about": "This is the lowest form that was found from starts near the plain cut. One whose atoms have hopped to other sites could be lower.", "largest_move_as_the_opening_relaxed_A": 0.27}, "free_atom_moment_muB": {"r²SCAN+rVV10": 1.0, "HSE06+rVV10": 1.0, "rev-vdW-DF2": 1.0, "RPBE": 1.0}, "energies": {"barrier_from_above_eV": {"r²SCAN+rVV10": 5.71, "HSE06+rVV10": 5.75, "rev-vdW-DF2": 5.68, "RPBE": 5.96}, "barrier_from_below_eV": {"r²SCAN+rVV10": 3.57, "HSE06+rVV10": 3.44, "rev-vdW-DF2": 3.75, "RPBE": 4.48}, "binding_energy_eV": {"r²SCAN+rVV10": 3.16, "HSE06+rVV10": 3.11, "rev-vdW-DF2": 2.83, "RPBE": 1.81}, "top_over_the_free_atom_eV": {"r²SCAN+rVV10": 2.54, "HSE06+rVV10": 2.65, "rev-vdW-DF2": 2.85, "RPBE": 4.15}, "deepest_minimum_over_the_solid_metal_eV": {"r²SCAN+rVV10": 0.65}, "top_over_the_solid_metal_eV": {"r²SCAN+rVV10": 6.36}, "deepest_minimum_over_an_adatom_on_the_perfect_sheet_eV": {"r²SCAN+rVV10": -2.2, "HSE06+rVV10": -2.38, "rev-vdW-DF2": -2.01, "RPBE": -1.56}, "top_over_an_adatom_on_the_perfect_sheet_eV": {"r²SCAN+rVV10": 3.51, "HSE06+rVV10": 3.38, "rev-vdW-DF2": 3.67, "RPBE": 4.4}}, "agreement": {"barrier_from_above": "The 4 functionals span 0.28 eV (5% of r²SCAN+rVV10's value), and agree on the sign.", "binding_energy": "The 4 functionals span 1.35 eV (43% of r²SCAN+rVV10's value), and agree on the sign.", "top_over_the_free_atom": "The 4 functionals span 1.61 eV (63% of r²SCAN+rVV10's value), and agree on the sign."}, "rates": {"about": "log₁₀ of the passages a second of an atom at the upper landing, by Arrhenius's law with an assumed, and not calculated, attempt frequency of 10¹³ per second. It leaves out getting away on the far side, and the atom's leaving by easier ways.", "at_100_C": {"r²SCAN+rVV10": -64.1, "HSE06+rVV10": -64.7, "rev-vdW-DF2": -63.7, "RPBE": -67.5, "spread_in_decades": 3.8}, "at_400_C": {"r²SCAN+rVV10": -29.7, "HSE06+rVV10": -30.0, "rev-vdW-DF2": -29.5, "RPBE": -31.6, "spread_in_decades": 2.1}}, "landing_from_above": {"height_A": 1.93, "nearest_neighbours_A": {"W": [2.69, 2.73, 2.73]}, "guest_hirshfeld_moment_muB": 0.07, "guest_bader_charge_e": -0.27, "largest_move_of_a_sheet_atom_A": 0.19, "cell_moment_muB": {"r²SCAN+rVV10": 1.0, "HSE06+rVV10": 1.0, "rev-vdW-DF2": 1.0, "RPBE": 1.0}, "highest_filled_and_lowest_empty_level_from_the_upper_vacuum_eV": {"r²SCAN+rVV10": [-4.86, -4.51], "HSE06+rVV10": [-5.09, -4.36]}}, "landing_from_below": {"height_A": -3.84, "nearest_neighbours_A": {"S": [2.31]}, "guest_hirshfeld_moment_muB": 0.58, "guest_bader_charge_e": -0.06, "largest_move_of_a_sheet_atom_A": 0.06, "cell_moment_muB": {"r²SCAN+rVV10": 1.0, "HSE06+rVV10": 1.0, "rev-vdW-DF2": 1.0, "RPBE": 1.0}, "highest_filled_and_lowest_empty_level_from_the_upper_vacuum_eV": {"r²SCAN+rVV10": [-5.07, -4.65], "HSE06+rVV10": [-5.11, -4.49]}}, "top_of_the_path": {"height_A": -0.25, "nearest_neighbours_A": {"S": [2.38, 2.59], "W": [2.42, 2.56, 2.61]}, "guest_hirshfeld_moment_muB": 0.06, "guest_bader_charge_e": -0.47, "sheet_bonds_opened": ["S–W from 2.37 to 4.66 Å"], "sheet_bonds_made": ["S–W from 3.99 to 2.52 Å"], "largest_move_of_a_sheet_atom_A": 1.58, "cell_moment_muB": {"r²SCAN+rVV10": 1.0, "HSE06+rVV10": 1.0, "rev-vdW-DF2": 1.0, "RPBE": 1.0}, "highest_filled_and_lowest_empty_level_from_the_upper_vacuum_eV": {"r²SCAN+rVV10": [-5.31, -4.93], "HSE06+rVV10": [-5.53, -4.77]}, "energy_of_bending_the_sheet_alone_eV": 6.3}, "path": {"about": "From above to below, in r²SCAN+rVV10, without the finer mesh. Energies count from the landing from above, and the images' include the smearing's entropy.", "steps": [{"minimum_eV": 0.0, "height_A": 1.93, "nearest_neighbours_A": {"W": [2.69, 2.73, 2.73]}}, {"hop": "climbed", "top_eV": 5.65, "images_height_A": [1.93, 1.74, 1.59, 1.18, 0.47, -0.25, -0.71, -0.86], "images_eV": [0.0, 0.91, 3.24, 3.94, 5.04, 5.65, 5.36, 5.12], "images_cell_moment_muB": [1.0, 1.0, 1.0, 1.0, 1.0, 1.0, 1.0, 1.0]}, {"minimum_eV": 5.12, "height_A": -0.86, "nearest_neighbours_A": {"S": [2.33, 2.44, 2.48], "W": [2.5, 2.72, 2.8, 3.17]}}, {"hop": "climbed", "top_eV": 5.45, "images_height_A": [-0.86, -1.42, -2.03, -2.49, -3.06, -3.65, -3.69, -3.86, -3.84], "images_eV": [5.12, 5.45, 4.84, 4.18, 2.98, 2.29, 2.29, 2.15, 2.13], "images_cell_moment_muB": [1.0, 1.0, 1.0, 1.0, 1.0, 1.0, 1.0, 1.0, 1.0]}, {"minimum_eV": 2.13, "height_A": -3.84, "nearest_neighbours_A": {"S": [2.31]}}], "crosses_this_far_from_the_axis_A": 1.0, "higher_paths_tops_eV": [5.88]}, "structures": {"about": "Cartesian positions in Å, from r²SCAN+rVV10, of the guest and of 24 of the sheet's atoms about its way.", "cell": [[14.265, 8.236, 0.0], [-14.265, 8.236, 0.0], [0.0, 0.0, 17.0]], "empty": ["W 2.26 -0.50 -0.12", "S 3.82 -1.36 1.51", "S 3.96 -1.36 -1.60", "S -3.84 1.38 1.53", "S -3.96 1.39 -1.59", "W -0.72 -0.42 -0.20", "S 0.77 -1.39 -1.75", "W -2.30 2.25 -0.09", "S -0.82 1.36 -1.75", "S -2.33 4.03 1.52", "S -2.40 4.11 -1.60", "W 0.70 2.21 -0.12", "S 2.15 1.24 1.50", "S 2.37 1.37 -1.62", "S 0.73 3.99 1.51", "S 0.80 4.10 -1.60", "W 3.91 2.26 0.03", "W -2.32 -3.15 -0.02", "S -0.73 -4.01 1.53", "S -0.77 -4.12 -1.59", "W 0.80 -3.12 -0.10", "W -3.89 -0.43 -0.02", "S -2.17 -1.25 1.49", "S -2.35 -1.36 -1.65"], "landing_from_above": ["Au -0.73 1.22 1.90", "W 2.30 -0.45 -0.12", "S 3.84 -1.35 1.50", "S 3.95 -1.35 -1.61", "S -3.93 1.36 1.58", "S -3.96 1.38 -1.55", "W -0.74 -0.57 -0.10", "S 0.79 -1.37 -1.73", "W -2.38 2.27 -0.01", "S -0.79 1.34 -1.56", "S -2.35 4.08 1.57", "S -2.39 4.10 -1.55", "W 0.84 2.26 -0.08", "S 2.31 1.30 1.53", "S 2.41 1.39 -1.64", "S 0.79 4.05 1.54", "S 0.81 4.12 -1.59", "W 3.96 2.28 0.00", "W -2.36 -3.19 -0.03", "S -0.75 -4.04 1.53", "S -0.78 -4.13 -1.60", "W 0.76 -3.12 -0.09", "W -3.91 -0.45 0.01", "S -2.26 -1.37 1.55", "S -2.37 -1.37 -1.62"], "landing_from_below": ["Au -0.58 1.85 -3.94", "W 2.26 -0.49 -0.13", "S 3.82 -1.36 1.50", "S 3.96 -1.36 -1.61", "S -3.84 1.38 1.54", "S -3.96 1.39 -1.59", "W -0.71 -0.45 -0.19", "S 0.78 -1.40 -1.76", "W -2.31 2.26 -0.09", "S -0.81 1.36 -1.69", "S -2.33 4.04 1.53", "S -2.40 4.11 -1.60", "W 0.71 2.23 -0.11", "S 2.16 1.25 1.50", "S 2.37 1.37 -1.63", "S 0.73 4.00 1.52", "S 0.81 4.11 -1.60", "W 3.91 2.26 0.03", "W -2.32 -3.16 -0.02", "S -0.73 -4.02 1.53", "S -0.78 -4.13 -1.59", "W 0.79 -3.13 -0.10", "W -3.88 -0.43 -0.02", "S -2.17 -1.27 1.49", "S -2.35 -1.36 -1.65"], "top_of_the_path": ["Au -0.80 0.51 -0.27", "W 2.24 -0.48 -0.11", "S 3.77 -1.37 1.49", "S 3.90 -1.38 -1.60", "S -3.76 1.50 1.47", "S -3.97 1.33 -1.62", "W -0.43 -1.67 0.71", "S 0.73 -1.62 -1.48", "W -2.40 2.58 -0.32", "S -0.85 2.01 -2.12", "S -2.32 4.17 1.44", "S -2.49 4.42 -1.73", "W 0.78 2.52 -0.35", "S 2.13 1.40 1.39", "S 2.38 1.36 -1.71", "S 0.73 4.12 1.40", "S 0.87 4.39 -1.76", "W 3.89 2.29 -0.05", "W -2.49 -3.35 0.16", "S -0.66 -4.00 1.65", "S -0.87 -4.22 -1.54", "W 0.99 -3.52 -0.14", "W -3.92 -0.44 0.11", "S -2.53 -1.52 1.85", "S -2.21 -1.44 -1.22"]}, "run_times": ["relaxation with r²SCAN+rVV10 in our DFT code (3 atoms): 5 s on 8 vCPUs (AMD EPYC).", "starting structures, relaxed by the learned potential PET-MAD-S 1.6 (79 atoms): 59 s on 4 vCPUs (AMD EPYC).", "r²SCAN+rVV10 relaxations in our DFT code, with searches for lower electronic states, 26 runs (79 to 80 atoms): 67 to 330 s each on 16 vCPUs (AMD EPYC, Intel Xeon).", "a search for resting places and paths, by the learned potential PET-MAD-S 1.6 (80 atoms): 1,471 s on 8 vCPUs (AMD EPYC).", "r²SCAN+rVV10 climbing elastic band in our DFT code, with a search for lower electronic states at its top, 3 runs (80 atoms): 1,414 to 2,019 s each on 16 vCPUs (AMD EPYC, Intel Xeon).", "single points in our DFT code, with searches for lower electronic states, by r²SCAN+rVV10, rev-vdW-DF2, RPBE, 5 runs (1 to 80 atoms): 47 to 979 s each on 16 vCPUs (AMD EPYC, Intel Xeon).", "HSE06+rVV10 single point in our DFT code, started from r²SCAN+rVV10's, with searches for lower electronic states, 5 runs (1 to 80 atoms): 10 to 39 s each on one H200.", "single points in our DFT code, with searches for lower electronic states, by r²SCAN+rVV10 (79 atoms): 477 s on 16 vCPUs (Intel Xeon).", "r²SCAN+rVV10 relaxation of the solid metal in our DFT code (1 atoms): 17 s on 8 vCPUs (AMD EPYC)."]}